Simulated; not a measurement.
{"formula": "Y2CoSi", "space_group": "Amm2", "property": "electric field gradients and quadrupole couplings", "method": {"name": "r²SCAN", "program": "dft", "known_error": "In our tests on 74 crystals, none a known magnet or with a U, 83 quadrupole couplings lay typically 10% from the measured ones, but small ones can be far off, and in four salts with nearly degenerate d orbitals Fe's Mössbauer splittings were mostly 1.6 to 3 times too large."}, "notes": ["The gradients are for atoms at rest. Vzz is the tensor's principal value of largest size. A coupling is the size of eQVzz/h, for the isotope's tabulated quadrupole moment Q (Stone, IAEA, INDC(NDS)-0833, 2021). A site's number counts its element's sites in the structure's order.", "The gradients are those of the magnetic state, whose order, uneven filling of the orbitals or slight distortion can give a site a gradient or an asymmetry that the structure's symmetry forbids. Where it makes a site's atoms differ, the largest is given. An NQR line leaves out the hyperfine field of that order, which would split it.", "The remaining notes are on the crystal's structure and ground state.", "r²SCAN puts the magnetic metals Cr, Fe and Co too low in energy beside many of their compounds, so one that has been made can seem unstable, most of all where that element is among its competing phases.", "r²SCAN can give a metal moments that are too large, or that the real one lacks, and can choose the wrong order."], "caution": "Some of these results are doubtful; see the notes after them.", "values": {"sites": {"Y1": {"Vzz_1e21_V_per_m2": -0.5, "asymmetry": 0.42}, "Y2": {"Vzz_1e21_V_per_m2": 2.13, "asymmetry": 0.67}, "Co": {"Vzz_1e21_V_per_m2": 5.9, "asymmetry": 0.35, "Vzz_axis": "along b", "isotope": "59Co", "quadrupole_coupling_size_MHz": 59.9, "highest_NQR_line_MHz": 12.7}, "Si": {"Vzz_1e21_V_per_m2": 0.39, "asymmetry": 0.68}}}, "structure": {"cell": {"a": 4.012, "b": 4.008, "c": 10.781}, "sites": [["Y", "2a", 0, 0, 0], ["Y", "2b", 0.5, 0, 0.2794], ["Co", "2a", 0, 0, 0.7065], ["Si", "2b", 0.5, 0, 0.574]], "relaxed_in": "r²SCAN", "starting_structure": "a calculated one from the Open Quantum Materials Database"}, "ground_state": {"method": "r²SCAN", "program": "dft", "energy_above_hull_meV_per_atom": 73, "magnetic_order": "ferromagnetic"}, "notes_on_the_results": {"notes": ["By Löwdin's projections, Co's d orbitals hold 7.80 electrons, and dxy + dx²−y² − (dxz + dyz)/2 − dz² is −0.01, with z along the axis of Vzz. These counts move charge from anions to cations, so they compare only between sites with like neighbours, and to about 0.03 electron. A positive imbalance makes Vzz more positive, but uneven p orbitals, which aren't counted, often outweigh it.", "At Y1, Y2 and Si, a coarser mesh of k-points may change the gradient by up to a quarter, or by 0.04 × 10²¹ V/m² where it is small."]}, "run_times": {"this_property": ["r²SCAN single point with electric field gradients, 2 runs (4 atoms, spin-polarised): 83 s (4,500 k-points) and 3.9 min (11,760 k-points) on 16 vCPUs (AMD EPYC).", "r²SCAN single point (4 atoms, 2,600 k-points, spin-polarised): 2.5 min on 16 vCPUs (AMD EPYC).", "Together these used 2.1 vCPU-hours."]}}